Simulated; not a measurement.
{"formula": "FeCO3", "space_group": "R-3c", "property": "relaxed structure and ground state", "method": {"name": "optB86b-vdW", "program": "VASP 6.6.1", "in_general": "The crystal is relaxed with density functional theory in VASP, a plane-wave PAW code, using optB86b-vdW, a nonlocal van der Waals functional, with spin. DFT starts from a learned potential's guess (PET-MAD or PET-OMat) where that lies near the starting structure, and from the starting structure too where the guess goes far. A few collinear magnetic orders are tried wherever a moment survives, and the relaxation keeps the starting symmetry unless such an order lowers it. All this is at 0 K, for perfectly ordered crystals, without zero-point energy, spin–orbit coupling or a Hubbard U. VASP gives the energies, forces and stresses, and our own optimiser moves the atoms and the cell, with the stress corrected for the finite cutoff.", "caveats": ["This functional's exchange is a GGA's, which makes a magnetic insulator's gap far too narrow, or closes it. In our test rev-vdW-DF2 gave NiCl₂ 1.0 eV, where HSE06 gave 4.2."]}, "notes": ["This functional's exchange is a GGA's, which makes a magnetic insulator's gap far too narrow, or closes it. In our test rev-vdW-DF2 gave NiCl₂ 1.0 eV, where HSE06 gave 4.2."], "caution": "Some of these results are doubtful; see the notes after them.", "values": {"volume_Å3_per_atom": 9.59, "density_g_per_cm3": 4.01, "band_gap_eV": 0.19, "least_direct_gap_eV": 0.22, "magnetic_order": "antiferromagnetic", "net_spin_moment_μB_per_formula_unit": 0.0, "largest_atomic_spin_moment_μB": 3.35}, "structure": {"cell": {"a": 4.688, "c": 15.124}, "sites": [["Fe", "6b", 0, 0, 0], ["C", "6a", 0, 0, 0.25], ["O", "18e", 0.2767, 0, 0.25]], "relaxed_in": "optB86b-vdW", "starting_structure": "a measured one from the Crystallography Open Database", "before_relaxation": {"space_group": "R-3c", "cell": {"a": 4.687, "c": 15.383}, "sites": [["Fe", "6b", 0, 0, 0], ["C", "6a", 0, 0, 0.25], ["O", "18e", 0.2743, 0, 0.25]]}}, "measured": ["Measured at an unlisted temperature: a = 4.687 Å and c = 15.383 Å (Elliot, Acta Crystallographica B, 2010; COD 2104746). The relaxed volume is 1.6% smaller. In the measured cell, the relaxed fractional coordinates put every atom within 0.02 Å of its measured place."], "notes_on_the_results": {"notes": ["Relaxed FeCO₃: space group R-3c, 10 atoms in the primitive cell, 9.59 Å³ per atom, 4.01 g/cm³", "Neighbours: Fe has 6 O at 2.12 Å [FeO₆ octahedron]. C has 3 O at 1.30 Å. O has 1 C at 1.30 Å and 2 Fe at 2.12 Å. The shortest Fe–Fe distance is 3.70 Å.", "Elemental Fe couldn't be calculated in optB86b-vdW, so there is no formation energy.", "Magnetism: antiferromagnetic, with no net moment. Spins are opposed in 1/3 of the Fe–Fe pairs at 3.70 Å and in 2/3 at 4.69 Å. The spins form alternating (012) layers, 3.6 Å apart. The moments within atomic spheres, whose radii are about 0.4 of each atom's shortest bond and so grow with it, are Fe ±3.35; O ±0.04 and 0.00 μB.", "This is the lowest state found from 11 collinear starts. On the structure to which parallel spins first relaxed, rougher runs with fewer k-points give the states these energies in meV per Fe, by the share of Fe–Fe pairs that are opposed: this order (1/3 at 3.69 Å and 2/3 at 4.71 Å), −24; half at 3.69 Å and 2/3 at 4.71 Å, −16.3; 2/3 at 3.69 Å and 2/3 at 4.71 Å, −8.1; parallel, 0; all at 3.69 Å and none at 4.71 Å, +26. With each relaxed and with the full k-points, this state lies 11.8 meV per Fe below parallel spins. The list leaves out further states, from +12.0 up.", "The starting symmetry leaves electrons in a partly filled degenerate level, which this order's lower symmetry splits. Parallel spins weren't found with the same distortion, so the small difference between the two may hold more than a coupling of the spins, and isn't counted as one.", "This order strains the crystal by up to 1.0%, which is averaged out in the structure above.", "Band gap (optB86b-vdW): 0.19 eV, indirect. The least direct gap is 0.22 eV. That is in the zone of the magnetic cell, which is twice as large as the crystal's primitive cell and folds its bands."]}, "run_times": {"this_calculation": ["VASP, optB86b-vdW single point, 11 runs (10 atoms): from 35 s (196 k-points, light settings) to 14 min (108 k-points, spin-polarised, light settings) on 16 vCPUs, summing to 27 min.", "VASP, optB86b-vdW single point, 12 runs (20 atoms, spin-polarised): from 3.4 min (98 k-points, light settings) to 38 min (240 k-points) on 32 vCPUs, summing to 1.9 h.", "The learned potential PET-OMat, finite-difference Hessian to precondition DFT's relaxation, 10 runs: from 8 s (10 atoms) to 11 s (20 atoms) on 4 vCPUs, summing to 91 s.", "VASP, optB86b-vdW relaxation, 4 runs (10 atoms, spin-polarised): from 4.2 min (200 k-points, 4 steps) to 37 min (192 k-points, 6 steps) on 16 vCPUs, summing to 1.8 h.", "VASP, optB86b-vdW relaxation, 6 runs (20 atoms, spin-polarised): from 23 min (60 k-points, 6 steps) to 2.3 h (96 k-points, 13 steps) on 32 vCPUs, summing to 7.4 h.", "VASP, optB86b-vdW single point with band energies (20 atoms, 100 k-points, bands at 255 k-points, spin-polarised): 24 min on 32 vCPUs (Intel Xeon).", "Together these used 347 vCPU-hours."]}}